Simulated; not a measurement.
{"formula": "ScCu6Ga4", "space_group": "P-6m2", "property": "orbital make-up of the electronic states", "method": {"name": "r²SCAN, with Löwdin's projections of the states", "program": "our DFT code", "known_error": "In our tests on 61 crystals, our DFT code and VASP agreed within 0.05 eV on a centre and 1 point on a share nine times in ten, but another choice of orbitals often changes a share by 10 to 60% of itself, and typically moves a centre by 0.1 eV, or by 0.3 for an early metal's d and 0.7 for a metal's p."}, "notes": ["Our DFT code projects the states on free atoms' orbitals, made orthogonal by Löwdin's method, and our own script averages over energy, so counts and shares are approximate.", "A shell's centre is the mean energy of the middle 80% of its filled states, over all its element's atoms, and its marks are the means around their 10% and 90% points. Its count includes its share of the bonds, so a formally empty shell has one too.", "Energies are from the Fermi level, and states are counted down to −12 eV, or −17 for Sc 3d, Ga 4s and Ga 4p. A shell may have gaps between its marks, so its centre is a mean and needn't be a level. Weight in a distant band can pull a mark far out, and the centre too.", "Densities of states are of both spins, and are converged to about 5%, except beside narrow peaks and in dips. Those at the Fermi level are averaged over about 0.1 eV, so beside a steep edge they take in its tail.", "The rest of the states lies in shells that aren't named, such as most elements' outer s, or in no orbital, as between the atoms. Most metals' empty p shells aren't projected on, so their neighbours' counts and shares take in part of that weight.", "The d shell of Sc is wide enough to take in part of the neighbours' states, so its weight in the filled states and at the Fermi level can be too high."], "values": {"filled_shells": {"Sc 3d": {"electrons_per_atom": 1.9, "centre_eV": -1.67, "lower_mark_eV": -5.6, "upper_mark_eV": -0.2}, "Cu 3d": {"electrons_per_atom": 9.7, "centre_eV": -3.51, "lower_mark_eV": -4.6, "upper_mark_eV": -2.6}, "Ga 4s": {"electrons_per_atom": 1.3, "centre_eV": -6.92, "lower_mark_eV": -9.8, "upper_mark_eV": -1.9}, "Ga 4p": {"electrons_per_atom": 2.7, "centre_eV": -3.48, "lower_mark_eV": -7.4, "upper_mark_eV": -0.6}}, "states_at_the_fermi_level_per_eV_per_atom": 0.32, "mean_states_per_eV_per_atom_in_ranges_from_the_fermi_level": {"−1.5 to 0 eV": 0.39, "−0.3 to 0 eV": 0.35, "0 to 0.3 eV": 0.28, "0 to 1.5 eV": 0.27}, "shares_at_the_fermi_level_percent": {"Ga 4p": 41, "Sc 3d": 25, "Cu 3d": 17, "Ga 4s": 5, "the rest": 12}, "states_at_the_fermi_level_per_eV_per_atom_of_its_element": {"Sc 3d": 0.91, "Cu 3d": 0.099, "Ga 4s": 0.048, "Ga 4p": 0.37}}, "structure": {"cell": {"a": 6.816, "c": 3.887}, "sites": [["Sc", "1a", 0, 0, 0], ["Cu", "3j", 0.5397, 0.4603, 0], ["Cu", "3k", 0.2081, 0.7919, 0.5], ["Ga", "1c", "1/3", "2/3", 0], ["Ga", "3k", 0.8095, 0.1905, 0.5]], "relaxed_in": "r²SCAN", "starting_structure": "a calculated one from the Alexandria database"}, "ground_state": {"method": "r²SCAN", "program": "our DFT code", "energy_above_hull_meV_per_atom": 74, "magnetic_order": "none"}, "notes_on_the_results": {"notes": ["Within 1.5 eV of the Fermi level the density of states, per eV and atom and averaged over about 0.1 eV, is highest (0.46) at −0.40 eV. Within 1.5 eV of the Fermi level it is lowest (0.20) at +0.80 eV."]}, "run_times": {"this_property": ["Our DFT code, r²SCAN single point with density of states (11 atoms, 324 k-points, 2,057-point k-mesh for the density of states): 39 s on 16 vCPUs (Intel Xeon)."]}}